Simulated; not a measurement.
{"formula": "DyAuGe", "space_group": "P6_3mc", "property": "orbital make-up of the electronic states", "method": {"name": "r²SCAN, with Löwdin's projections of the states", "program": "our DFT code", "known_error": "In our tests on 61 crystals, our DFT code and VASP agreed within 0.05 eV on a centre and 1 point on a share nine times in ten, but another choice of orbitals often changes a share by 10 to 60% of itself, and typically moves a centre by 0.1 eV, or by 0.3 for an early metal's d and 0.7 for a metal's p."}, "notes": ["Our DFT code projects the states on free atoms' orbitals, made orthogonal by Löwdin's method, and our own script averages over energy, so counts and shares are approximate.", "A shell's centre is the mean energy of the middle 80% of its filled states, over all its element's atoms, and its marks are the means around their 10% and 90% points. Its count includes its share of the bonds, so a formally empty shell has one too.", "Energies are from the Fermi level, and states are counted down to −12 eV, or −17 for Dy 5d, Ge 4s and Ge 4p. A shell may have gaps between its marks, so its centre is a mean and needn't be a level. Weight in a distant band can pull a mark far out, and the centre too.", "Densities of states are of both spins, and are converged to about 5%, except beside narrow peaks and in dips. Those at the Fermi level are averaged over about 0.1 eV, so beside a steep edge they take in its tail.", "The rest of the states lies in shells that aren't named, such as most elements' outer s, or in no orbital, as between the atoms. Most metals' empty p shells aren't projected on, so their neighbours' counts and shares take in part of that weight.", "The d shell of Dy is wide enough to take in part of the neighbours' states, so its weight in the filled states and at the Fermi level can be too high.", "These states are calculated without spin–orbit coupling, which would split Au 5d.", "The remaining notes are on the crystal's structure and ground state.", "Dy is calculated as trivalent, with its 4f electrons held in the core, so their moment and levels are left out. Its PAW file is pslibrary's, regenerated with an added f projector that was set by agreement with VASP.", "The ground state's values with spin–orbit coupling are our DFT code's without it, plus the changes that VASP finds in r²SCAN, since our DFT code can't add it with our PAW files that hold 4f electrons in the core."], "caution": "Some of these results are doubtful; see the notes after them.", "structure": {"cell": {"a": 4.423, "c": 7.336}, "sites": [["Dy", "2a", 0, 0, 0], ["Au", "2b", "1/3", "2/3", 0.2115], ["Ge", "2b", "1/3", "2/3", 0.792]], "relaxed_in": "r²SCAN", "starting_structure": "a calculated one from the Materials Project"}, "values": {"filled_shells": {"Dy 5d": {"electrons_per_atom": 2.2, "centre_eV": -3.71, "lower_mark_eV": -8.5, "upper_mark_eV": -1.3}, "Au 5d": {"electrons_per_atom": 9.5, "centre_eV": -6.02, "lower_mark_eV": -6.9, "upper_mark_eV": -4.6}, "Ge 4s": {"electrons_per_atom": 1.4, "centre_eV": -9.64, "lower_mark_eV": -10.9, "upper_mark_eV": -4.2}, "Ge 4p": {"electrons_per_atom": 3.2, "centre_eV": -3.68, "lower_mark_eV": -6.9, "upper_mark_eV": -1.6}}, "states_at_the_fermi_level_per_eV_per_atom": 0.12, "mean_states_per_eV_per_atom_in_ranges_from_the_fermi_level": {"−1.5 to 0 eV": 0.14, "−0.3 to 0 eV": 0.035, "0 to 0.3 eV": 0.6, "0 to 1.5 eV": 0.57}, "shares_at_the_fermi_level_percent": {"Dy 5d": 65, "Ge 4p": 14, "Au 5d": 9, "Ge 4s": 1, "the rest": 11}, "states_at_the_fermi_level_per_eV_per_atom_of_its_element": {"Dy 5d": 0.23, "Au 5d": 0.03, "Ge 4s": 0.005, "Ge 4p": 0.048}}, "ground_state": {"method": "r²SCAN", "program": "our DFT code", "energy_above_hull_meV_per_atom": 0, "magnetic_order_without_4f_moments": "none"}, "notes_on_the_results": {"notes": ["Averaged over about 0.1 eV, the curve that gives the ranges' means has 0.243 at its own Fermi level, so the figures at the Fermi level depend much on how the states are smeared and sampled.", "Within 1.5 eV of the Fermi level the density of states, per eV and atom and averaged over about 0.1 eV, is highest (1.05) at +0.45 eV. It stays above half of that from +0.08 to +0.88 eV. Within 1.5 eV of the Fermi level it is lowest (0.030) at −0.20 eV.", "The remaining notes are on the crystal's structure and ground state.", "Learned potentials relaxed some other structures of this formula and put them higher, and DFT didn't calculate them, so one may still be lower."]}, "run_times": {"this_property": ["Our DFT code, r²SCAN single point with density of states (6 atoms, 405 k-points, 2,601-point k-mesh for the density of states): 37 s on 4 vCPUs (AMD EPYC)."]}}